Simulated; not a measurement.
{"formula": "RbTl2PaSe4", "space_group": "P2/m", "property": "effective masses", "method": {"name": "r²SCAN+rVV10 without spin–orbit coupling or phonons, as the bare bands' conductivity masses, averaged over each edge's carriers at 300 K", "program": "The DFT code and BoltzTraP2 26.3.1"}, "notes": ["A carrier's mass is the harmonic mean over directions.", "The distance to the next band is the least at one k-point, among the states within 0.1 eV of the edge.", "Values are capped at 50 mₑ. A heavier mass is only rough, and the interpolation's noise can make it far too light.", "In reality an actinide's 5f bands are much changed by spin–orbit coupling and by correlation, which are left out, so the figures for any edge that is made of them are only a rough guide.", "Coordinates of k are in the reciprocal axes of the conventional cell.", "The remaining notes are on the crystal's structure and ground state.", "Few compounds of Pa have been made, so a missing competing phase is likelier than usual.", "The ground state's two gaps alone don't show whether spin–orbit coupling has inverted the bands.", "Without spin–orbit coupling, a narrow gap in r²SCAN+rVV10 of a compound of Sb, Te, Hg or Tl can be too wide as well as too narrow.", "With spin–orbit coupling a gap in r²SCAN+rVV10 is usually too narrow, unless the bands are inverted, so it needn't be nearer the real one than the gap without."], "caution": "Some of these results are doubtful; see the notes after them.", "structure": {"cell": {"a": 7.872, "b": 4.309, "c": 7.996, "beta": 108.5}, "sites": [["Rb", "1a", 0, 0, 0], ["Tl", "1e", 0.5, 0.5, 0], ["Tl", "1g", 0.5, 0, 0.5], ["Pa", "1f", 0, 0.5, 0.5], ["Se", "2m", 0.2106, 0, 0.7022], ["Se", "2n", 0.2163, 0.5, 0.3006]], "relaxed_in": "r²SCAN+rVV10", "starting_structure": "a calculated one from the Alexandria database"}, "values": {"electron_mass_mₑ": 4.0, "electron_masses_by_direction_mₑ": {"along [101]": 2.1, "along b": 4.0, "along [10−1]": "over 50"}, "electron_density_of_states_mass_mₑ": 7.1, "effective_density_of_conduction_states_at_300_K_per_cm3": 4.7e+20, "conduction_bottom_at": "zone-boundary point k = (0.5, 0.5, −0.5)", "distance_to_the_next_conduction_band_eV": 0.07, "hole_mass_mₑ": 0.73, "hole_masses_by_direction_mₑ": {"at 8° from a": 0.4, "along b": 0.8, "at 8° from the normal to the ab plane": 2.9}, "hole_density_of_states_mass_mₑ": 0.91, "effective_density_of_valence_states_at_300_K_per_cm3": 2.2e+19, "valence_top_at": "zone-boundary point k = (0.5, 0, 0)", "distance_to_the_next_valence_band_eV": 0.81}, "ground_state": {"method": "r²SCAN+rVV10", "program": "dft", "energy_above_hull_meV_per_atom": 40, "magnetic_order": "none"}, "notes_on_the_results": {"notes": ["Electrons, whose edge lies at the zone-boundary point k = (0.5, 0.5, −0.5): 2.06 mₑ along [101], 4.01 along b and 120 along [10−1], with a harmonic mean of 4.04. Their density-of-states mass, with all bands and valleys, is 7.07 mₑ. At the edge's own wavevector, the next band lies 0.10 eV higher. Among the states within 0.1 eV of the edge, that vertical distance falls to about 0.07 eV.", "HSE06 puts the conduction bottom near k = (0.5, 0.33, −0.5), so the electrons' masses may differ from these."], "on_the_method": {"known_error": "We have no test on bands as narrow as its electrons', whose masses depend strongly on the functional, and whose real carriers often hop as small polarons."}}, "run_times": {"this_property": ["r²SCAN+rVV10 single point with band energies, 5 runs (8 atoms, 100 k-points): from 9 s (bands at 72 k-points) to 21 s (bands at 320 k-points) on 16 vCPUs (Intel Xeon), summing to 80 s.", "r²SCAN+rVV10 single point with band energies (8 atoms, 100 k-points, bands at 1 k-point): 16 s on 4 vCPUs (Intel Xeon).", "BoltzTraP2, band interpolation and Boltzmann transport (8 atoms, 5 bands, 583 irreducible k-points): 5 s on 4 vCPUs (Intel Xeon).", "Together these used 23 vCPU-minutes."]}}